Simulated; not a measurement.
{"series": "A surface atom desorbs with its end groups (the surface: Si(100)-(2×1), with one F on each dimer atom; the site: 1; the atom's end groups: F₂; the atom's bonds to the solid: 2; the earlier steps: 1 × F₂; what leaves with it: F₂)", "what_changes": "the atom's replaced neighbours", "about": "These values are gathered from the members' own records, and the series may have further members that aren't given here. A pair of members is compared in the methods that have both. The methods disagree on it if two put it in opposite orders, each by more than any stated margin, and it's otherwise too close to tell if one is within that margin. Signs are counted likewise. A percentage is null where the mean size is within the margin. Agreement between methods doesn't show that they're right.", "quantities": [{"quantity": "the largest rise on the whole way from the reactants to the products, any desorption included, in eV", "methods_and_checks": ["Plane-wave PAW DFT on slabs in the DFT code, with no zero-point terms. A learned potential proposed the structures, r²SCAN+rVV10 converged them, and any other method is a single point on those. Against seven measured activation energies of eliminations from silanes, halodisilanes and germanes in the gas, r²SCAN+rVV10 with zero-point terms was off by 0.18 eV on average (8%), and missed our mark on the changes between like reactions (0.28 eV off, or about 100% of their mean size). On those molecules ωB97M-V (7%) and CCSD(T) (5%) met our marks. Taking SiF₂, SiCl₂, GeCl₂ or GeBr₂ out of a whole dimer on a perfect (100) terrace needed about twice the energy that their measured desorption temperatures imply (2.1 eV or 93% more, for an assumed prefactor of 10¹⁴ per second), which missed our mark, so a real face probably loses them by another route. RPBE has no dispersion term, so can put a state that dispersion binds, as it does a large adsorbed molecule, far too high. The methods' agreement is therefore also counted without it. A value “on a cluster” is a hybrid's on the slab, corrected to the named method on a cluster that is cut from it, and so isn't independent of that hybrid's."], "members": [{"member": "1 Ge", "note": "No saddle was found.", "r²SCAN+rVV10": 3.15, "HSE06-D3(BJ)": 3.12, "rev-vdW-DF2": 2.43, "RPBE": 1.87, "ωB97M-V on a cluster": 2.95}, {"member": "2 Ge", "note": "Its own record lists a doubt.", "r²SCAN+rVV10": 2.97, "HSE06-D3(BJ)": 2.96, "rev-vdW-DF2": 2.21, "RPBE": 1.91, "ωB97M-V on a cluster": 2.83}, {"member": "3 Ge", "note": "No saddle was found. Its own record lists a doubt.", "r²SCAN+rVV10": 2.98, "HSE06-D3(BJ)": 2.97, "rev-vdW-DF2": 2.23, "RPBE": 1.63, "ωB97M-V on a cluster": 2.84}, {"member": "none", "note": "Its own record lists a doubt.", "r²SCAN+rVV10": 3.32, "HSE06-D3(BJ)": 3.28, "rev-vdW-DF2": 2.65, "RPBE": 2.19, "ωB97M-V on a cluster": 3.06}], "agreement": {"margin": 0.03, "all methods but RPBE and ωB97M-V on a cluster": {"on_each_member's_sign": {"agree": 4, "disagree": 0}, "on_each_pair's_order": {"agree": 5, "disagree": 0, "too_close_to_tell": 1}}, "all methods": {"on_each_member's_sign": {"agree": 4, "disagree": 0}, "on_each_pair's_order": {"agree": 4, "disagree": 1, "too_close_to_tell": 1}}, "HSE06-D3(BJ) against r²SCAN+rVV10": {"on_each_member's_sign": {"agree": 4, "disagree": 0}, "on_each_pair's_order": {"agree": 5, "disagree": 0, "too_close_to_tell": 1}, "mean_difference": -0.0225, "mean_absolute_difference_as_percent_of_the_mean_size": 0.7, "mean_absolute_difference_in_changes_between_members_as_percent_of_their_mean_size": 9.0}, "rev-vdW-DF2 against r²SCAN+rVV10": {"on_each_member's_sign": {"agree": 4, "disagree": 0}, "on_each_pair's_order": {"agree": 5, "disagree": 0, "too_close_to_tell": 1}, "mean_difference": -0.725, "mean_absolute_difference_as_percent_of_the_mean_size": 23.3, "mean_absolute_difference_in_changes_between_members_as_percent_of_their_mean_size": 24.6}, "RPBE against r²SCAN+rVV10": {"on_each_member's_sign": {"agree": 4, "disagree": 0}, "on_each_pair's_order": {"agree": 4, "disagree": 1, "too_close_to_tell": 1}, "mean_difference": -1.21, "mean_absolute_difference_as_percent_of_the_mean_size": 38.8, "mean_absolute_difference_in_changes_between_members_as_percent_of_their_mean_size": 83.6}, "ωB97M-V on a cluster against r²SCAN+rVV10": {"on_each_member's_sign": {"agree": 4, "disagree": 0}, "on_each_pair's_order": {"agree": 5, "disagree": 0, "too_close_to_tell": 1}, "mean_difference": -0.185, "mean_absolute_difference_as_percent_of_the_mean_size": 6.0, "mean_absolute_difference_in_changes_between_members_as_percent_of_their_mean_size": 34.4}}}, {"quantity": "the reaction energy, in eV", "methods_and_checks": ["Plane-wave PAW DFT on slabs in the DFT code, with no zero-point terms. A learned potential proposed the structures, r²SCAN+rVV10 converged them, and any other method is a single point on those. Against seven measured activation energies of eliminations from silanes, halodisilanes and germanes in the gas, r²SCAN+rVV10 with zero-point terms was off by 0.18 eV on average (8%), and missed our mark on the changes between like reactions (0.28 eV off, or about 100% of their mean size). On those molecules ωB97M-V (7%) and CCSD(T) (5%) met our marks. Taking SiF₂, SiCl₂, GeCl₂ or GeBr₂ out of a whole dimer on a perfect (100) terrace needed about twice the energy that their measured desorption temperatures imply (2.1 eV or 93% more, for an assumed prefactor of 10¹⁴ per second), which missed our mark, so a real face probably loses them by another route. RPBE has no dispersion term, so can put a state that dispersion binds, as it does a large adsorbed molecule, far too high. The methods' agreement is therefore also counted without it. A value “on a cluster” is a hybrid's on the slab, corrected to the named method on a cluster that is cut from it, and so isn't independent of that hybrid's."], "members": [{"member": "1 Ge", "r²SCAN+rVV10": 3.15, "HSE06-D3(BJ)": 3.12, "rev-vdW-DF2": 2.43, "RPBE": 1.73, "ωB97M-V on a cluster": 2.95}, {"member": "2 Ge", "note": "Its own record lists a doubt.", "r²SCAN+rVV10": 2.97, "HSE06-D3(BJ)": 2.96, "rev-vdW-DF2": 2.21, "RPBE": 1.49, "ωB97M-V on a cluster": 2.83}, {"member": "3 Ge", "note": "Its own record lists a doubt.", "r²SCAN+rVV10": 2.98, "HSE06-D3(BJ)": 2.97, "rev-vdW-DF2": 2.23, "RPBE": 1.5, "ωB97M-V on a cluster": 2.84}, {"member": "none", "note": "Its own record lists a doubt.", "r²SCAN+rVV10": 3.32, "HSE06-D3(BJ)": 3.28, "rev-vdW-DF2": 2.65, "RPBE": 1.97, "ωB97M-V on a cluster": 3.06}], "agreement": {"margin": 0.03, "all methods but RPBE and ωB97M-V on a cluster": {"on_each_member's_sign": {"agree": 4, "disagree": 0}, "on_each_pair's_order": {"agree": 5, "disagree": 0, "too_close_to_tell": 1}}, "all methods": {"on_each_member's_sign": {"agree": 4, "disagree": 0}, "on_each_pair's_order": {"agree": 5, "disagree": 0, "too_close_to_tell": 1}}, "HSE06-D3(BJ) against r²SCAN+rVV10": {"on_each_member's_sign": {"agree": 4, "disagree": 0}, "on_each_pair's_order": {"agree": 5, "disagree": 0, "too_close_to_tell": 1}, "mean_difference": -0.0225, "mean_absolute_difference_as_percent_of_the_mean_size": 0.7, "mean_absolute_difference_in_changes_between_members_as_percent_of_their_mean_size": 9.0}, "rev-vdW-DF2 against r²SCAN+rVV10": {"on_each_member's_sign": {"agree": 4, "disagree": 0}, "on_each_pair's_order": {"agree": 5, "disagree": 0, "too_close_to_tell": 1}, "mean_difference": -0.725, "mean_absolute_difference_as_percent_of_the_mean_size": 23.3, "mean_absolute_difference_in_changes_between_members_as_percent_of_their_mean_size": 24.6}, "RPBE against r²SCAN+rVV10": {"on_each_member's_sign": {"agree": 4, "disagree": 0}, "on_each_pair's_order": {"agree": 5, "disagree": 0, "too_close_to_tell": 1}, "mean_difference": -1.43, "mean_absolute_difference_as_percent_of_the_mean_size": 46.1, "mean_absolute_difference_in_changes_between_members_as_percent_of_their_mean_size": 36.9}, "ωB97M-V on a cluster against r²SCAN+rVV10": {"on_each_member's_sign": {"agree": 4, "disagree": 0}, "on_each_pair's_order": {"agree": 5, "disagree": 0, "too_close_to_tell": 1}, "mean_difference": -0.185, "mean_absolute_difference_as_percent_of_the_mean_size": 6.0, "mean_absolute_difference_in_changes_between_members_as_percent_of_their_mean_size": 34.4}}}]}